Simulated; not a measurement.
{"formula": "BaCa(HPO4)2", "space_group": "P2_1/c", "property": "phonon spectrum", "method": {"name": "harmonic phonons by finite displacements in r²SCAN", "program": "The DFT code for the forces and phonopy 4.13 for the interpolation, with our own scripts for the force constants and sums", "known_error": "In our tests of r²SCAN on insulators without moments, the highest optical frequency at Γ, without any longitudinal shift, was typically 1.3% from the measured one (91 crystals) and the entropy at 298 K 1.2% (62), with nine in ten within about 6 and 4%, but one soft polar mode was 30% too low."}, "notes": ["The force constants are from frozen waves at 8 distinct wavevectors, on a superlattice that is at least 15 Å across.", "The LO–TO splitting is from Born charges and ε∞ found by perturbation theory with r²SCAN.", "The optical frequencies at Γ are without the shift of the longitudinal modes.", "The sums over the modes are given whether or not the crystal survives to each temperature, and leave out anharmonicity and thermal expansion.", "An instability between the calculated wavevectors could be missed, as could a weak one to a uniform strain.", "The Debye temperature is that of a Debye spectrum with the same mean frequency, and can lie far from the usual one, which rests on the sound waves.", "The dispersion's lines are in the reciprocal axes of the conventional cell, and run from Γ up to the wave that doubles the primitive cell. A point with * is interpolated, which is least sure for the lowest branches, and can make a real mode imaginary. At ζ = 0 the longitudinal modes have their shift for that direction. Only the lowest and the highest modes are listed, and … stands for the rest.", "Wavevectors q are in the reciprocal axes of the conventional cell.", "The remaining notes are on the crystal's structure and ground state.", "The gap in r²SCAN is typically 20 to 30% too narrow, by our tests."], "values": {"has_imaginary_modes": false, "highest_frequency_cm-1": 2840, "optical_frequencies_at_gamma_cm-1": [58, 70, 72, 78, 79, 79, 86, 88, 88, 96, 97, 98, 101, 104, 105, 111, 111, 115, 121, 123, 126, 129, 132, 137, 138, 140, 148, 148, 155, 156, 159, 159, 161, 164, 167, 168, 171, 172, 173, 174, 176, 182, 187, 188, 190, 190, 194, 201, 202, 204, 205, 213, 219, 219, 221, 223, 226, 233, 234, 238, 243, 246, 251, 258, 262, 277, 289, 322, 334, 384, 387, 395, 397, 404, 406, 407, 408, 409, 418, 420, 421, 428, 433, 462, 466, 511, 519, 521, 522, 523, 531, 532, 538, 540, 542, 545, 550, 551, 552, 556, 562, 563, 565, 568, 570, 573, 575, 578, 581, 850, 858, 861, 865, 870, 881, 883, 883, 884, 894, 900, 905, 952, 954, 960, 962, 1000, 1001, 1005, 1006, 1026, 1028, 1041, 1043, 1049, 1050, 1051, 1058, 1062, 1068, 1080, 1095, 1112, 1113, 1116, 1126, 1134, 1136, 1156, 1172, 1202, 1217, 1262, 1265, 1391, 1391, 1404, 1412, 2379, 2390, 2500, 2528, 2692, 2709, 2762, 2795], "highest_longitudinal_frequency_at_gamma_cm-1": 2840, "frequencies_at_zone_boundary_cm-1": {"q = (0, 0, 1/2)": [48, 48, 56, 56, 74, 74, 77, 77, 79, 79, 86, 86, 92, 92, 102, 102, 103, 103, 110, 110, 125, 125, 129, 129, 130, 130, 132, 132, 140, 140, 145, 145, 156, 156, 164, 164, 165, 165, 171, 171, 174, 174, 178, 178, 186, 186, 193, 193, 195, 195, 200, 200, 210, 210, 211, 211, 223, 223, 226, 226, 234, 234, 251, 251, 256, 256, 261, 261, 280, 280, 328, 328, 384, 384, 401, 401, 405, 405, 410, 410, 414, 414, 419, 419, 426, 426, 465, 465, 515, 515, 521, 521, 525, 525, 537, 537, 544, 544, 548, 548, 556, 556, 557, 557, 563, 563, 570, 570, 576, 576, 582, 582, 853, 853, 862, 862, 881, 881, 882, 882, 886, 886, 904, 904, 953, 953, 961, 961, 1002, 1002, 1008, 1008, 1028, 1028, 1044, 1044, 1050, 1050, 1054, 1054, 1066, 1066, 1094, 1094, 1118, 1118, 1123, 1123, 1152, 1152, 1159, 1159, 1222, 1222, 1264, 1264, 1391, 1391, 1410, 1410, 2385, 2385, 2521, 2521, 2699, 2699, 2783, 2783], "q = (1/2, 0, 0)": [49, 49, 54, 59, 64, 72, 75, 78, 82, 82, 83, 86, 92, 93, 99, 107, 107, 110, 113, 116, 118, 123, 128, 128, 129, 130, 134, 135, 137, 138, 145, 147, 151, 156, 158, 160, 162, 165, 168, 169, 171, 175, 176, 177, 181, 182, 189, 190, 190, 197, 200, 201, 208, 213, 214, 218, 219, 220, 227, 227, 232, 232, 241, 253, 254, 261, 272, 283, 284, 290, 324, 329, 380, 387, 396, 396, 404, 406, 407, 408, 418, 420, 421, 421, 427, 429, 460, 469, 511, 520, 522, 523, 524, 529, 533, 538, 539, 546, 549, 550, 552, 555, 555, 564, 564, 564, 567, 571, 574, 574, 579, 582, 850, 858, 861, 865, 870, 880, 883, 884, 887, 892, 902, 906, 952, 953, 960, 963, 1000, 1002, 1005, 1005, 1028, 1029, 1040, 1040, 1047, 1051, 1059, 1059, 1067, 1077, 1090, 1098, 1114, 1122, 1123, 1127, 1143, 1146, 1150, 1190, 1204, 1219, 1262, 1265, 1391, 1391, 1406, 1413, 2379, 2390, 2500, 2529, 2692, 2709, 2762, 2794], "q = (1/2, 0, 1/2)": [50, 50, 58, 58, 72, 72, 74, 74, 79, 79, 87, 87, 96, 96, 101, 101, 105, 105, 112, 112, 121, 121, 124, 124, 129, 129, 138, 138, 142, 142, 148, 148, 156, 156, 161, 161, 168, 168, 170, 170, 171, 171, 174, 174, 183, 183, 190, 190, 196, 196, 200, 200, 212, 212, 214, 214, 219, 219, 223, 223, 238, 238, 243, 243, 254, 254, 275, 275, 282, 282, 327, 327, 384, 384, 402, 402, 403, 403, 412, 412, 415, 415, 417, 417, 426, 426, 465, 465, 518, 518, 521, 521, 524, 524, 538, 538, 543, 543, 549, 549, 553, 553, 556, 556, 565, 565, 571, 571, 575, 575, 581, 581, 853, 853, 862, 862, 880, 880, 883, 883, 888, 888, 904, 904, 953, 953, 961, 961, 1003, 1003, 1006, 1006, 1028, 1028, 1043, 1043, 1050, 1050, 1055, 1055, 1072, 1072, 1094, 1094, 1113, 1113, 1122, 1122, 1132, 1132, 1179, 1179, 1215, 1215, 1264, 1264, 1391, 1391, 1412, 1412, 2385, 2385, 2522, 2522, 2699, 2699, 2783, 2783], "q = (0, 1/2, 0)": [50, 50, 60, 60, 68, 68, 77, 77, 81, 81, 89, 89, 94, 94, 103, 103, 110, 110, 119, 119, 121, 121, 130, 130, 132, 132, 136, 136, 140, 140, 146, 146, 152, 152, 156, 156, 162, 162, 165, 165, 170, 170, 174, 174, 179, 179, 186, 186, 194, 194, 199, 199, 203, 203, 211, 211, 223, 223, 237, 237, 240, 240, 248, 248, 259, 259, 277, 277, 286, 286, 299, 299, 390, 390, 400, 400, 400, 400, 404, 404, 414, 414, 421, 421, 440, 440, 449, 449, 523, 523, 527, 527, 536, 536, 538, 538, 545, 545, 548, 548, 553, 553, 564, 564, 569, 569, 575, 575, 579, 579, 596, 596, 860, 860, 862, 862, 875, 875, 883, 883, 891, 891, 903, 903, 960, 960, 975, 975, 987, 987, 1011, 1011, 1032, 1032, 1039, 1039, 1046, 1046, 1061, 1061, 1066, 1066, 1105, 1105, 1115, 1115, 1128, 1128, 1140, 1140, 1152, 1152, 1205, 1205, 1264, 1264, 1397, 1397, 1402, 1402, 2443, 2443, 2495, 2495, 2701, 2701, 2824, 2824], "q = (1/2, 1/2, 1/2)": [56, 56, 65, 65, 74, 74, 75, 75, 81, 81, 82, 82, 92, 92, 99, 99, 109, 109, 110, 110, 122, 122, 124, 124, 133, 133, 137, 137, 145, 145, 146, 146, 149, 149, 158, 158, 158, 158, 171, 171, 173, 173, 181, 181, 183, 183, 187, 187, 188, 188, 202, 202, 207, 207, 208, 208, 226, 226, 229, 229, 246, 246, 252, 252, 255, 255, 280, 280, 283, 283, 289, 289, 391, 391, 399, 399, 402, 402, 408, 408, 410, 410, 421, 421, 440, 440, 448, 448, 523, 523, 527, 527, 537, 537, 540, 540, 546, 546, 546, 546, 550, 550, 565, 565, 568, 568, 577, 577, 578, 578, 592, 592, 862, 862, 862, 862, 873, 873, 882, 882, 890, 890, 903, 903, 960, 960, 976, 976, 985, 985, 1006, 1006, 1036, 1036, 1038, 1038, 1049, 1049, 1050, 1050, 1075, 1075, 1100, 1100, 1117, 1117, 1121, 1121, 1136, 1136, 1165, 1165, 1209, 1209, 1264, 1264, 1398, 1398, 1402, 1402, 2445, 2445, 2485, 2485, 2702, 2702, 2807, 2807], "q = (0, 1/2, 1/2)": [61, 61, 64, 64, 70, 70, 73, 73, 78, 78, 85, 85, 94, 94, 99, 99, 106, 106, 115, 115, 121, 121, 129, 129, 132, 132, 137, 137, 142, 142, 145, 145, 151, 151, 151, 151, 165, 165, 171, 171, 172, 172, 176, 176, 184, 184, 189, 189, 194, 194, 195, 195, 210, 210, 210, 210, 223, 223, 230, 230, 245, 245, 248, 248, 258, 258, 278, 278, 288, 288, 289, 289, 390, 390, 397, 397, 407, 407, 408, 408, 410, 410, 419, 419, 442, 442, 445, 445, 525, 525, 526, 526, 535, 535, 539, 539, 547, 547, 548, 548, 551, 551, 565, 565, 566, 566, 574, 574, 581, 581, 593, 593, 862, 862, 862, 862, 873, 873, 884, 884, 887, 887, 904, 904, 960, 960, 975, 975, 984, 984, 1007, 1007, 1036, 1036, 1038, 1038, 1049, 1049, 1057, 1057, 1064, 1064, 1099, 1099, 1124, 1124, 1126, 1126, 1143, 1143, 1151, 1151, 1210, 1210, 1264, 1264, 1398, 1398, 1402, 1402, 2445, 2445, 2487, 2487, 2702, 2702, 2806, 2806], "q = (1/2, 1/2, 0)": [63, 63, 63, 63, 72, 72, 76, 76, 82, 82, 92, 92, 94, 94, 98, 98, 106, 106, 112, 112, 118, 118, 127, 127, 129, 129, 132, 132, 138, 138, 147, 147, 153, 153, 154, 154, 161, 161, 166, 166, 167, 167, 174, 174, 186, 186, 192, 192, 195, 195, 201, 201, 204, 204, 211, 211, 222, 222, 233, 233, 242, 242, 254, 254, 260, 260, 279, 279, 286, 286, 293, 293, 389, 389, 397, 397, 402, 402, 404, 404, 416, 416, 422, 422, 439, 439, 446, 446, 524, 524, 526, 526, 535, 535, 539, 539, 545, 545, 548, 548, 552, 552, 564, 564, 568, 568, 578, 578, 580, 580, 590, 590, 860, 860, 862, 862, 876, 876, 883, 883, 888, 888, 904, 904, 960, 960, 974, 974, 988, 988, 1005, 1005, 1033, 1033, 1040, 1040, 1047, 1047, 1050, 1050, 1075, 1075, 1101, 1101, 1118, 1118, 1133, 1133, 1139, 1139, 1156, 1156, 1205, 1205, 1264, 1264, 1398, 1398, 1402, 1402, 2444, 2444, 2487, 2487, 2701, 2701, 2808, 2808]}, "dispersion_cm-1": {"(ζ, 0, 0)": {"ζ = 0": [0, 0, 0, 58, 70, 72, 78, 79, 81, 87, 88, 88, 96, 97, 98, 101, 105, 108, "…", 2528, 2692, 2709, 2762, 2795], "ζ = 1/4*": [27, 28, 46, 60, 70, 71, 72, 76, 81, 82, 87, 87, 94, 97, 100, "…", 2528, 2692, 2709, 2762, 2795], "ζ = 1/2": [49, 49, 54, 59, 64, 72, 75, 78, 82, 82, 83, 86, 92, 93, 99, 107, "…", 2529, 2692, 2709, 2762, 2794]}, "(0, ζ, 0)": {"ζ = 0": [0, 0, 0, 58, 70, 72, 78, 79, 79, 87, 88, 88, 96, 97, 98, 101, 104, "…", 2528, 2692, 2709, 2795, 2840], "ζ = 1/4*": [29, 33, 58, 64, 65, 68, 72, 76, 77, 83, 87, 90, 94, 96, 104, "…", 2520, 2695, 2706, 2805, 2836], "ζ = 1/2": [50, 50, 60, 60, 68, 68, 77, 77, 81, 81, 89, 89, 94, 94, 103, 103, 110, 110, 119, 119, 121, 121, 130, 130, 132, 132, 136, 136, 140, 140, "…", 1402, 1402, 2443, 2443, 2495, 2495, 2701, 2701, 2824, 2824]}, "(0, 0, ζ)": {"ζ = 0": [0, 0, 0, 58, 70, 72, 78, 79, 79, 87, 88, 88, 96, 97, 98, 104, 105, 109, "…", 2528, 2692, 2709, 2762, 2803], "ζ = 1/4*": [27, 29, 45, 58, 70, 72, 75, 78, 79, 84, 88, 89, 91, 98, 98, "…", 2526, 2694, 2705, 2768, 2797], "ζ = 1/2": [48, 48, 56, 56, 74, 74, 77, 77, 79, 79, 87, 87, 91, 91, 102, 102, 103, 103, 110, 110, 125, 125, 129, 129, 129, 129, 132, 132, 140, 140, "…", 1410, 1410, 2385, 2385, 2521, 2521, 2699, 2699, 2783, 2783]}}, "density_of_states": {"bin_width_cm-1": 200, "percent_of_modes": [31, 15, 21, 0, 10, 14, 4, 1, 0, 0, 0, 0, 2, 2, 1]}, "mean_frequency_cm-1": 614, "mean_frequency_by_element_cm-1": {"Ba": 95, "Ca": 204, "H": 1548, "P": 633, "O": 493}, "debye_temperature_of_the_mean_frequency_K": 1179, "widest_gap_cm-1": 966, "branch_groups": [{"branches": 72, "range_cm-1": [0, 334], "kinetic_energy_percent": {"O": 55, "Ba": 17, "Ca": 16, "P": 11}}, {"branches": 16, "range_cm-1": [380, 470], "kinetic_energy_percent": {"O": 95}}, {"branches": 24, "range_cm-1": [511, 605], "kinetic_energy_percent": {"O": 77, "P": 21}}, {"branches": 10, "range_cm-1": [850, 894], "kinetic_energy_percent": {"O": 59, "H": 24, "P": 17}}, {"branches": 2, "range_cm-1": [900, 906], "kinetic_energy_percent": {"H": 83, "O": 15}}, {"branches": 8, "range_cm-1": [952, 1019], "kinetic_energy_percent": {"O": 75, "P": 21}}, {"branches": 20, "range_cm-1": [1025, 1194], "kinetic_energy_percent": {"O": 47, "P": 33, "H": 21}}, {"branches": 2, "range_cm-1": [1202, 1228], "kinetic_energy_percent": {"H": 72, "O": 17, "P": 11}}, {"branches": 2, "range_cm-1": [1262, 1265], "kinetic_energy_percent": {"H": 92}}, {"branches": 4, "range_cm-1": [1391, 1413], "kinetic_energy_percent": {"H": 92}}, {"branches": 4, "range_cm-1": [2379, 2529], "kinetic_energy_percent": {"H": 92}}, {"branches": 2, "range_cm-1": [2692, 2709], "kinetic_energy_percent": {"H": 92}}, {"branches": 2, "range_cm-1": [2762, 2840], "kinetic_energy_percent": {"H": 93}}], "zero_point_energy_meV_per_atom": 114.3, "vibrational_free_energy_meV_per_atom": {"50 K": 114, "100 K": 112, "200 K": 104, "298 K": 89, "600 K": 15, "1000 K": -131}, "vibrational_entropy_J_per_K_mol_atoms": {"50 K": 1.5, "100 K": 5.0, "200 K": 11.6, "298 K": 17.0, "600 K": 29.4, "1000 K": 40.4}, "isochoric_heat_capacity_J_per_K_mol_atoms": {"50 K": 3.1, "100 K": 7.2, "200 K": 12.0, "298 K": 15.1, "600 K": 20.2, "1000 K": 22.6}, "isochoric_specific_heat_at_298_K_J_per_g_K": 0.571, "mean_on_site_force_constant_N_per_m": {"Ba": 92, "Ca": 115, "H": 175, "P": 1031, "O": 357}, "rms_displacement_along_one_axis_at_298_K_Å": {"Ba": 0.095, "Ca": 0.096, "H": 0.144, "P": 0.081, "O": 0.11}, "rms_displacement_along_one_axis_at_0_K_Å": {"Ba": 0.039, "Ca": 0.05, "H": 0.122, "P": 0.043, "O": 0.063}, "rms_displacement_by_axis_at_298_K_Å": {"Ba": {"a": 0.096, "b": 0.09, "c": 0.098}, "Ca": {"a": 0.085, "b": 0.087, "c": 0.106}, "H": {"a": 0.153, "b": 0.123, "c": 0.148}, "P": {"a": 0.081, "b": 0.078, "c": 0.082}, "O": {"a": 0.112, "b": 0.101, "c": 0.111}}}, "structure": {"cell": {"a": 9.855, "b": 7.931, "c": 9.538, "beta": 115.64}, "sites": [["Ba", "4e", 0.2251, 0.1435, 0.0528], ["Ca", "4e", 0.2755, 0.6414, 0.2117], ["H", "4e", 0.0496, 0.6644, 0.3407], ["H", "4e", 0.4912, -0.0275, 0.3745], ["P", "4e", 0.0729, 0.5655, 0.836], ["P", "4e", 0.4988, 0.7395, 0.5751], ["O", "4e", 0.0264, 0.7345, 0.8951], ["O", "4e", 0.0766, 0.5287, 0.2561], ["O", "4e", 0.1412, 0.6095, 0.7245], ["O", "4e", 0.1779, 0.0284, 0.481], ["O", "4e", 0.3509, 0.6627, 0.557], ["O", "4e", 0.3611, 0.1377, 0.8271], ["O", "4e", 0.4859, 0.0892, 0.3283], ["O", "4e", 0.4941, 0.7159, 0.9167]], "relaxed_in": "r²SCAN", "starting_structure": "a measured one from the Crystallography Open Database"}, "ground_state": {"method": "r²SCAN", "program": "dft", "energy_above_hull_meV_per_atom": 0, "magnetic_order": "none"}, "notes_on_the_results": {"notes": ["The zone's boundary is listed only where a wave doubles the cell. The softest mode there has 49% of its kinetic energy on Ba, 29% on O and 13% on P, and moves the atoms mostly along a."]}, "run_times": {"this_property": ["r²SCAN single point, 382 runs: from 16 s (56 atoms, 32 k-points) to 2.5 min (112 atoms, 16 k-points) on 16 vCPUs, summing to 7.4 h.", "r²SCAN DFPT permittivity and Born charges with their ground state (56 atoms, 16 k-points, further k-points of its own for the field's response): 36 s on 16 vCPUs (AMD EPYC).", "phonopy, phonon spectrum and thermal properties from given force constants (56 atoms): 51 s on 4 vCPUs (Intel Xeon).", "phonopy, phonon density of states from given force constants (56 atoms): 6 s on 4 vCPUs (Intel Xeon).", "phonopy, phonon dispersion from given force constants (56 atoms): 3 s on 4 vCPUs (Intel Xeon).", "Together these used 118 vCPU-hours."]}}